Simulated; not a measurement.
{"material": "amorphous Ge₀.₈Ga₀.₂O₁.₉ on GaN", "family": "amorphous insulators on GaN and silicon carbide", "design": {"channel": "GaN", "host": "Ge", "guest": "Ga", "share": 0.2, "nitrogen": 0}, "what": "one cell of amorphous Ge₀.₈Ga₀.₂O₁.₉", "formula": "Ga8Ge32O76", "method": "Quenched from the melt with the learned potential PET-MAD, which also gave the vibrations, and relaxed with its cell in r²SCAN (our DFT code). The gap with vibrations is from one snapshot, so its difference from the gap at rest is noisy. A gap is at Γ. It passes over one filled level for every 20 anions, and up to as many empty ones that are spread over fewer than ten atoms. The optical permittivity is from r²SCAN in VASP.", "check_against_measurements": {"summary": "Barriers for holes were compared with 18 photoemission values from three groups, mostly of simple oxides on GaN. A change of insulator within one group's values was 0.63 eV off, against 1.03 eV for predicting no change, but among the metal oxides alone it was hardly better than predicting no change. Barriers for electrons failed the same check (1.6 eV off, no better than no change), and oxynitrides, the interface's own dipole and the other properties are unchecked.", "properties": {"barrier for holes": {"bar": "missed, with an error in a change of 0.63 eV, where 0.5 was allowed and predicting no change gives 1.03", "least_change_taken_as_resolved": "0.65 eV"}}, "failed": {"barrier for electrons": "an error in a change of 1.63 eV, against a bar of 0.50 and 1.60 for predicting no change"}}, "known_limit": "Against 12 measured cases on GaN and SiC, ten of this method's conduction edges were within about 0.8 eV, as often high as low. MgO's was about 3 eV too low, and that of an oxide of Al and Ti 1.5 eV too high. So a change in the barrier for electrons between insulators was no better than predicting none.", "caveats": ["By our own rule, a cell is partly crystallised if its cations' strongest Bragg peak is over half a perfect crystal's. Glassy ones have 0.15 to 0.4 of it, and some lie between.", "The hybrid's gaps of these glasses can miss those of real films by about 2 eV either way. Silica's is 9.9 eV against a measured 8.9 (Afanas'ev and Stesmans, 2000), and MgO's barriers on GaN are 2.3 eV for holes and 0.1 for electrons, against a measured 1.2 and 2.8 (Supardan and colleagues, 2019)."], "quench_ps": 14.7, "partly_crystallised": false, "density_g_cm3": 3.523, "optical_permittivity_zz": 2.552, "gap_ev": {"r2scan": 3.339, "hse06": 4.534, "dielectric_dependent_pbe0": 6.798, "dielectric_dependent_pbe0_with_vibrations": 6.416}, "cations": {"Ga": {"anions_around": 4.375, "median_bond_angstrom": 1.869}, "Ge": {"anions_around": 4.0, "median_bond_angstrom": 1.747}}, "largest_force_left_ev_angstrom": 0.047, "structure_from_learned_potential": {"lattice_angstrom": [[12.428, 0.0, 0.0], [0.0, 12.428, 0.0], [0.0, 0.0, 12.428]], "sites_fractional": [["O", 0.927, 0.9414, 0.2011], ["Ga", 0.786, 0.1386, 0.4013], ["O", 0.663, 0.6619, 0.0881], ["O", 0.6277, 0.46, 0.1971], ["Ge", 0.7951, 0.1513, 0.6425], ["O", 0.4967, 0.7485, 0.2007], ["Ge", 0.0454, 0.5897, 0.7653], ["O", 0.1546, 0.3439, 0.1993], ["Ge", 0.408, 0.6243, 0.8586], ["O", 0.563, 0.5981, 0.5887], ["O", 0.3282, 0.7441, 0.846], ["Ge", 0.6237, 0.3788, 0.0778], ["O", 0.9958, 0.2988, 0.5567], ["Ge", 0.3648, 0.9786, 0.1166], ["O", 0.6481, 0.4338, 0.4394], ["O", 0.4903, 0.0427, 0.1403], ["Ge", 0.3255, 0.3202, 0.5811], ["Ge", 0.4036, 0.2316, 0.3506], ["O", 0.4353, 0.3601, 0.3106], ["Ge", 0.2725, 0.8002, 0.9668], ["O", 0.6452, 0.1041, 0.9672], ["O", 0.3262, 0.2434, 0.7002], ["O", 0.3737, 0.8841, 0.009], ["O", 0.0125, 0.4815, 0.684], ["O", 0.2108, 0.0999, 0.8506], ["Ge", 0.8525, 0.547, 0.9264], ["O", 0.1547, 0.8432, 0.8967], ["O", 0.2451, 0.5146, 0.3826], ["Ge", 0.1655, 0.2034, 0.2615], ["O", 0.3236, 0.9057, 0.2267], ["O", 0.6948, 0.8756, 0.1945], ["Ge", 0.7575, 0.3706, 0.7578], ["O", 0.3663, 0.5449, 0.9655], ["O", 0.8397, 0.424, 0.8595], ["O", 0.4119, 0.15, 0.9391], ["O", 0.9847, 0.3281, 0.0362], ["O", 0.8755, 0.1465, 0.1253], ["Ge", 0.9644, 0.5271, 0.3076], ["Ge", 0.8052, 0.6916, 0.3952], ["O", 0.9137, 0.0805, 0.6154], ["O", 0.7152, 0.4683, 0.6685], ["Ge", 0.4382, 0.5425, 0.6135], ["Ge", 0.7132, 0.1653, 0.8642], ["O", 0.4358, 0.4069, 0.575], ["Ga", 0.8051, 0.9322, 0.2879], ["Ga", 0.5475, 0.4494, 0.3334], ["Ge", 0.1194, 0.3509, 0.0523], ["O", 0.0362, 0.4261, 0.3786], ["O", 0.0319, 0.013, 0.0035], ["O", 0.5109, 0.9087, 0.3542], ["O", 0.3278, 0.7398, 0.3597], ["Ga", 0.5248, 0.1498, 0.0312], ["O", 0.6053, 0.4752, 0.9743], ["O", 0.6591, 0.2928, 0.826], ["Ge", 0.1869, 0.4819, 0.261], ["Ga", 0.1886, 0.7532, 0.7517], ["O", 0.9159, 0.8429, 0.8806], ["O", 0.2909, 0.5187, 0.1724], ["O", 0.0881, 0.1245, 0.1793], ["O", 0.0306, 0.7235, 0.709], ["Ga", 0.7563, 0.542, 0.1798], ["Ge", 0.0819, 0.3654, 0.6432], ["O", 0.0356, 0.9522, 0.7577], ["Ge", 0.6332, 0.613, 0.9585], ["Ge", 0.9764, 0.0492, 0.1328], ["O", 0.8016, 0.8282, 0.3966], ["O", 0.976, 0.5985, 0.8856], ["O", 0.8479, 0.5448, 0.0644], ["O", 0.4072, 0.5419, 0.7496], ["O", 0.1832, 0.61, 0.7842], ["O", 0.5132, 0.1495, 0.3512], ["O", 0.2258, 0.701, 0.0532], ["O", 0.7105, 0.0564, 0.2996], ["Ge", 0.206, 0.1788, 0.7344], ["Ge", 0.4185, 0.8238, 0.2943], ["O", 0.3341, 0.2315, 0.4741], ["O", 0.836, 0.2776, 0.6894], ["O", 0.7161, 0.6585, 0.2799], ["O", 0.1095, 0.2187, 0.3867], ["O", 0.2059, 0.3967, 0.583], ["Ge", 0.2774, 0.147, 0.9658], ["O", 0.1069, 0.2783, 0.7519], ["Ge", 0.8644, 0.2523, 0.0344], ["Ga", 0.926, 0.8299, 0.7332], ["O", 0.2581, 0.057, 0.0724], ["Ge", 0.9933, 0.2947, 0.4179], ["O", 0.8463, 0.1924, 0.9094], ["Ge", 0.03, 0.921, 0.9013], ["O", 0.5283, 0.2823, 0.0918], ["O", 0.48, 0.5771, 0.3598], ["O", 0.7469, 0.6306, 0.8792], ["O", 0.3425, 0.6179, 0.5448], ["Ge", 0.6736, 0.5213, 0.5443], ["O", 0.5307, 0.6816, 0.8938], ["O", 0.0733, 0.5527, 0.2185], ["Ge", 0.9133, 0.9624, 0.536], ["O", 0.8445, 0.4713, 0.2721], ["O", 0.7267, 0.0864, 0.7491], ["O", 0.7565, 0.3314, 0.0747], ["O", 0.877, 0.2473, 0.3619], ["Ge", 0.1294, 0.96, 0.6444], ["O", 0.3018, 0.1771, 0.262], ["O", 0.7692, 0.6195, 0.5091], ["Ga", 0.5644, 0.0297, 0.2884], ["O", 0.2168, 0.2699, 0.9971], ["O", 0.051, 0.925, 0.5344], ["Ge", 0.2535, 0.5621, 0.0453], ["O", 0.1449, 0.4807, 0.0058], ["O", 0.227, 0.863, 0.6681], ["O", 0.8506, 0.8633, 0.6163], ["Ge", 0.6368, 0.7522, 0.1962], ["O", 0.877, 0.015, 0.4111], ["O", 0.9381, 0.6518, 0.3665], ["Ge", 0.3526, 0.608, 0.4033], ["O", 0.1779, 0.0892, 0.6297], ["O", 0.7171, 0.1575, 0.5276]]}, "structure_after_r2scan": {"lattice_angstrom": [[12.266, -0.228, -0.09], [-0.228, 12.463, -0.023], [-0.09, -0.023, 12.638]], "sites_fractional": [["O", 0.9363, 0.9489, 0.2121], ["Ga", 0.7823, 0.1405, 0.401], ["O", 0.6738, 0.6548, 0.0939], ["O", 0.6397, 0.4551, 0.204], ["Ge", 0.7868, 0.1505, 0.64], ["O", 0.5038, 0.7432, 0.1945], ["Ge", 0.0385, 0.5901, 0.7579], ["O", 0.1532, 0.3496, 0.2019], ["Ge", 0.4043, 0.626, 0.8573], ["O", 0.5758, 0.5995, 0.5896], ["O", 0.3294, 0.7463, 0.8431], ["Ge", 0.6249, 0.373, 0.0884], ["O", 0.9939, 0.2911, 0.5547], ["Ge", 0.361, 0.9771, 0.1136], ["O", 0.6593, 0.4327, 0.446], ["O", 0.4894, 0.0423, 0.1407], ["Ge", 0.3247, 0.3218, 0.5847], ["Ge", 0.4035, 0.2331, 0.3577], ["O", 0.4446, 0.3592, 0.3163], ["Ge", 0.2716, 0.8003, 0.9601], ["O", 0.6338, 0.1052, 0.9577], ["O", 0.3242, 0.2504, 0.7052], ["O", 0.3703, 0.8928, 0.0009], ["O", 0.007, 0.4794, 0.6777], ["O", 0.1989, 0.1103, 0.858], ["Ge", 0.8523, 0.542, 0.9261], ["O", 0.1509, 0.8395, 0.8926], ["O", 0.2654, 0.5025, 0.3758], ["Ge", 0.1612, 0.2099, 0.2619], ["O", 0.3238, 0.8929, 0.2157], ["O", 0.7098, 0.8695, 0.1929], ["Ge", 0.759, 0.3697, 0.7549], ["O", 0.3471, 0.5355, 0.9464], ["O", 0.8403, 0.4185, 0.8608], ["O", 0.4054, 0.1533, 0.9443], ["O", 0.9808, 0.318, 0.0327], ["O", 0.8659, 0.132, 0.1103], ["Ge", 0.9766, 0.5338, 0.3167], ["Ge", 0.8158, 0.6949, 0.3972], ["O", 0.9034, 0.0769, 0.6218], ["O", 0.7294, 0.4737, 0.6696], ["Ge", 0.4467, 0.5467, 0.6125], ["Ge", 0.6995, 0.1669, 0.8546], ["O", 0.4382, 0.4102, 0.5795], ["Ga", 0.8092, 0.9359, 0.2916], ["Ga", 0.5618, 0.4487, 0.3374], ["Ge", 0.115, 0.3479, 0.0565], ["O", 0.0355, 0.4335, 0.394], ["O", 0.031, 0.0032, 0.0052], ["O", 0.5145, 0.9065, 0.3438], ["O", 0.3359, 0.7296, 0.3503], ["Ga", 0.5219, 0.149, 0.0331], ["O", 0.5966, 0.467, 0.988], ["O", 0.6513, 0.2945, 0.8152], ["Ge", 0.2017, 0.4855, 0.2549], ["Ga", 0.184, 0.757, 0.7477], ["O", 0.9089, 0.8362, 0.8763], ["O", 0.3, 0.5235, 0.1622], ["O", 0.0826, 0.1434, 0.1662], ["O", 0.0227, 0.7237, 0.7048], ["Ga", 0.7676, 0.5445, 0.1788], ["Ge", 0.0778, 0.3648, 0.6416], ["O", 0.0311, 0.9508, 0.76], ["Ge", 0.6302, 0.6033, 0.9685], ["Ge", 0.9758, 0.049, 0.1285], ["O", 0.811, 0.8313, 0.3991], ["O", 0.9733, 0.5998, 0.878], ["O", 0.8543, 0.5388, 0.0617], ["O", 0.4151, 0.5529, 0.745], ["O", 0.179, 0.6136, 0.7747], ["O", 0.5073, 0.1457, 0.3571], ["O", 0.2288, 0.7002, 0.0466], ["O", 0.7093, 0.0567, 0.2975], ["Ge", 0.2011, 0.1863, 0.7417], ["Ge", 0.4229, 0.8174, 0.2826], ["O", 0.3354, 0.2333, 0.4795], ["O", 0.8335, 0.2769, 0.6867], ["O", 0.7258, 0.6574, 0.2831], ["O", 0.1019, 0.2224, 0.3826], ["O", 0.2044, 0.3956, 0.5829], ["Ge", 0.2704, 0.1504, 0.9739], ["O", 0.1019, 0.2838, 0.7527], ["Ge", 0.8569, 0.2429, 0.0274], ["Ga", 0.918, 0.8273, 0.7306], ["O", 0.2533, 0.0572, 0.0775], ["Ge", 0.9896, 0.2999, 0.418], ["O", 0.8359, 0.1922, 0.9007], ["Ge", 0.026, 0.9155, 0.9], ["O", 0.5294, 0.2731, 0.1073], ["O", 0.4991, 0.5778, 0.3607], ["O", 0.7399, 0.6178, 0.8837], ["O", 0.355, 0.6193, 0.538], ["Ge", 0.6852, 0.5237, 0.5475], ["O", 0.5254, 0.6768, 0.9155], ["O", 0.0875, 0.5604, 0.2312], ["Ge", 0.904, 0.9623, 0.5385], ["O", 0.8572, 0.4775, 0.2694], ["O", 0.7086, 0.0886, 0.7409], ["O", 0.7551, 0.3233, 0.0731], ["O", 0.871, 0.2521, 0.3589], ["Ge", 0.1245, 0.9642, 0.6489], ["O", 0.2977, 0.183, 0.2674], ["O", 0.7816, 0.6238, 0.5104], ["Ga", 0.5602, 0.0345, 0.287], ["O", 0.2204, 0.2756, 0.008], ["O", 0.0435, 0.9287, 0.5397], ["Ge", 0.2495, 0.5616, 0.039], ["O", 0.1325, 0.4803, 0.0143], ["O", 0.2236, 0.8706, 0.6709], ["O", 0.8402, 0.861, 0.6163], ["Ge", 0.6462, 0.7471, 0.1984], ["O", 0.874, 0.021, 0.416], ["O", 0.95, 0.6592, 0.3705], ["Ge", 0.3694, 0.6042, 0.4003], ["O", 0.1732, 0.0951, 0.6387], ["O", 0.7117, 0.1573, 0.5236]]}, "run_times": ["r²SCAN and HSE06 on the channel's crystal in our DFT code (4 atoms): 11 s on 16 vCPUs (Intel Xeon).", "melt, quench and vibrations of the glass with PET-MAD, 6 runs (116 atoms): 2,028 to 2,430 s each on 4 vCPUs (AMD EPYC).", "r²SCAN relaxation of the glass in our DFT code, 6 runs (116 atoms): 195 to 806 s each on 16 vCPUs (Intel Xeon).", "levels of the glass in our DFT code, once with HSE06 and twice with dielectric-dependent PBE0, 6 runs (116 atoms): 543 to 929 s each on 16 vCPUs (AMD EPYC, Intel Xeon).", "melt and quench of the insulator on the channel with PET-MAD, 10 runs (293 atoms): 1,124 to 2,746 s each on 16 vCPUs (AMD EPYC).", "r²SCAN relaxation of the stack in our DFT code, 10 runs (383 atoms): 387 to 707 s each on 16 vCPUs (Intel Xeon)."]}